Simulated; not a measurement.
{"formula": "La2GaN3", "space_group": "C2/c", "property": "vacancy", "of": {"defect": "N vacancy", "site": ["N", "4e", 0, 0.5982, 0.25], "charge": 0}, "method": {"name": "r²SCAN supercell, relaxed in a fixed cell", "program": "dft", "known_error": "In 25 pure metals the vacancy's energy was 0.3 eV from the measured one on average and up to 1.1 eV off, and five vacancies other than O's in compounds with a gap were 0.2 to 1.1 eV too low; no alloy or metallic compound was checked, and of magnetic compounds only two oxides, whose O vacancies were 0.3 and 0.9 eV too high."}, "notes": ["It is in a supercell of 72 atoms that repeats every 10.2 Å.", "In the compound the chemical potential of N is at most its element's, and wherever it is lower, the vacancy costs less by as much.", "Only the neutral defect was calculated, though in a crystal with a gap a charged one may cost less.", "An element's sites are numbered in the order in which the structure lists them.", "The remaining notes are on the crystal's structure and ground state.", "The gap in r²SCAN is typically 20 to 30% too narrow, by our tests."], "structure": {"cell": {"a": 5.714, "b": 10.932, "c": 11.993, "beta": 93.48}, "sites": [["La", "8f", 0.2391, 0.1053, 0.4252], ["La", "8f", 0.2395, 0.2068, 0.8491], ["Ga", "8f", 0.2308, 0.4985, 0.3372], ["N", "4e", 0, 0.5982, 0.25], ["N", "4e", 0, 0.9926, 0.25], ["N", "8f", 0.1741, 0.3229, 0.3703], ["N", "8f", 0.2176, 0.1005, 0.0286]], "relaxed_in": "r²SCAN", "starting_structure": "a calculated one from the Materials Project"}, "values": {"formation_energy_with_its_atom_put_in_its_element_eV": 2.37, "the_same_with_no_atom_moved_eV": 3.03, "element_as": "N₂ molecules", "change_of_net_moment_muB": 1.0}, "ground_state": {"method": "r²SCAN", "program": "dft", "energy_above_hull_meV_per_atom": 0, "magnetic_order": "none"}, "notes_on_the_results": {"notes": ["Of the sites that DFT relaxed, the cheapest is N1.", "Relaxing moves the nearest atoms: 2 Ga by 0.13 Å inwards. The only distance that shortens by 0.4 Å or more, to under 3.6 Å, is Ga–Ga, from 3.27 to 2.84 Å.", "The crystal's gap in r²SCAN is 2.08 eV, and the vacancy leaves 1.0 electrons in it, about 1.7 eV above the valence band. Further filled levels lie up to about 0.2 eV above the valence band.", "A learned potential (PET-OMat) gave DFT its first guesses, and found no other low minimum by pushing the atoms around this vacancy. Also relaxed: N2, 0.10 eV higher (its largest move is Ga's 0.17 Å and its highest filled level lies about 2.0 eV above the valence band); N3, 0.54 eV higher (its largest move is N's 0.19 Å and its highest filled level lies about 1.7 eV above the valence band); N4, 0.67 eV higher (its largest move is La's 0.17 Å and its highest filled level lies about 2.1 eV above the valence band)."]}, "run_times": {"this_property": ["The learned potential PET-OMat, relaxations of a supercell with a vacancy (71 atoms, 4 defect positions): 47 s on 16 vCPUs (AMD EPYC).", "r²SCAN relaxation in a fixed cell, 7 runs (9 k-points): from 30 s (72 atoms, 5 steps) to 1.7 min (71 atoms, spin-polarised, 5 steps) on 16 vCPUs (AMD EPYC), summing to 6.2 min.", "r²SCAN single point, 12 runs (71 atoms): from 34 s to 1.9 min (both of those: 9 k-points, spin-polarised) on 16 vCPUs (AMD EPYC), summing to 12 min.", "r²SCAN single point, 3 runs: from 21 s (24 atoms, 27 k-points) to 64 s (71 atoms, 9 k-points) on 4 vCPUs (AMD EPYC), summing to 2.0 min.", "r²SCAN single point (24 atoms, 54 k-points): 16 s on 16 vCPUs (Intel Xeon).", "Together these used 5.2 vCPU-hours.", "Its runs, timed or not, include those on the perfect crystal, but not any shared ones behind its element's energy."]}}